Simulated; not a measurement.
{"fragment": "Al(CH3)2", "formula": "AlC2H6", "face": "θ-CuAl₂(001)", "about": "Part of a network of reactions for the thermal atomic layer deposition of CuAl2 on itself. The slab was cut from the crystal at rev-vdW-DF2's lattice (a = 6.044, c = 4.870 Å), and is 7.1 Å thick, with its lowest 55% of atoms held and Al outermost. In rev-vdW-DF2 it had the lowest surface energy of 29 endings of 9 low-index faces that aren't polar, each in its smallest cell, at chemical potentials midway between those of the film's equilibria with its two neighbouring solids. In rev-vdW-DF2's tests of this slab with Cl, CO and an adatom, a finer k-mesh than the energies' moved an energy of adsorption by up to 0.07 eV (5.8%), a wider cell (where the site was the same) by 0.02 eV (1.8%), and more held layers by 0.10 eV (8.0%), where the percentages are of those energies' mean size. The film is taken to be this form of the crystal, though it may grow in another, or be amorphous.", "method": "Plane-wave PAW DFT. rev-vdW-DF2 made the structures and vibrations, from starts that learned potentials proposed, and r²SCAN+rVV10, optB88-vdW and RPBE are single points on those structures. optB88-vdW is close kin to rev-vdW-DF2, so their agreement shows little, and RPBE has no dispersion, so it binds large fragments too weakly. A star marks what is adsorbed. Each fragment is alone in its cell on a clean face, where a film that grows is crowded and rough. Energies are electronic, with no zero-point energy unless they say so. The slab is Al64Cu24, with its lowest 48 atoms held, in a cell of 1.46 nm² by 25 Å, with a dipole correction. Its k-mesh is 3×3 for structures and 3×3 for energies, which are extrapolated from a Gaussian smearing of 0.2 eV. Each energy had a search for lower electronic states. rev-vdW-DF2's also tested for a magnet, and the other methods have spin only where it found one. Free molecules and solids were relaxed in rev-vdW-DF2 too, in cells and meshes of their own, and each method has one cutoff for them and the slab. Atoms count as bonded within 1.22 times the sum of their covalent radii plus 0.1 Å, and hollows of different stacking aren't told apart. Wavenumbers are with the slab held still, so by the reduced mass the stretch of a bond to one of its atoms is too low, by up to about half where that atom is much the lighter.", "search": "The learned potential PET-MAD relaxed 112 starts, which were made by docking it at random sites. It then tried 64 changes to the lowest. Another learned potential relaxed 144 more starts. DFT relaxed 6 of the proposed structures.", "known_errors": ["Against 9 binding energies of H, O and small molecules on Ru, Rh and Ir, derived from measurements, the mean absolute error was 0.33 eV (29% of the mean size) in rev-vdW-DF2, 0.49 (43%) in r²SCAN+rVV10, 0.33 (29%) in optB88-vdW and 0.29 (25%) in RPBE. In rev-vdW-DF2, all of them were too strong. RPBE's error is mostly that of NH₃ and two alkanes, which it binds too weakly or not at all. In rev-vdW-DF2, 7 differences between them of over 0.2 eV (0.61 on average) were 25% off, and 100% had the right sign. So rev-vdW-DF2 missed our pass mark (0.2 eV and 25%, with differences under 50% off and 85% right in sign). Trends between faces are barely tested. No measured case had a halogen, a precursor or a large ligand, or was on Mo or a compound.", "In all 26 whole reactions that were checked against tabulated enthalpies (of metal halides, carbonyls and RuO₄), all four methods put the way from the gaseous precursor to the film too far uphill, by a mean 1.6 to 1.9 eV a molecule (47% to 57% of the mean size). Their spread doesn't show this error, and how it's shared among the steps is unknown.", "A random 75 early fragments were searched again, about three times as hard and from another seed. In rev-vdW-DF2 that found a state over 0.1 eV lower (3% of a mean formation energy) in 6 of them, by at most 0.8 eV. The larger ones among them had had about 50 to 65 starts on PET-MAD, where later ones have 112."], "first_starts_that_became_something_else_on_PET-MAD": {"Al(CH3)* + CH3*": 1}, "formation_energy_eV": {"reaction": "Al(solid) + 2 CH4(g) → Al(CH3)2* + H2(g)", "rev-vdW-DF2": 0.77, "r²SCAN+rVV10": 0.75, "optB88-vdW": 0.66, "RPBE": 1.39, "range": "0.73 eV, 82% of their mean size (0.11 eV without RPBE)", "signs": "agree"}, "in_rev-vdW-DF2": {"bonded": "Al to 4 Al and 1 Cu; C to 1 Al", "bonds_to_the_slab_Å": {"Al1–Cu(s)": [2.51], "Al1–Al(s)": [2.63, 2.68, 3.0, 3.01], "C2–Al(s)": [2.24]}, "own_bonds_Å": {"Al1–C2": 2.15, "C2–H3": 1.1, "C2–H4": 1.11, "C2–H5": 1.11, "Al1–C6": 1.98, "C6–H7": 1.1, "C6–H8": 1.1, "C6–H9": 1.1}, "bader_charge_e": 0.1, "bader_charges_e": {"Al1": 1.65, "C2": -0.9, "H3": 0.02, "H4": 0.02, "H5": 0.01, "C6": -0.7, "H7": -0.0, "H8": -0.01, "H9": -0.0}, "work_function_eV": {"clean": 4.06, "with_it": 3.95}, "d_band_centre_of_the_bonded_atoms_when_clean_eV": -3.8, "largest_move_of_a_slab_atom_Å": 0.27, "wavenumbers_cm-1": "72 85 108 126 140 172 191 206 262 406 533 605 623 637 676 1165 1194 1371 1380 1390 1395 2886 2921 2931 2999 3006 3008", "poses_and_their_eV_above_it_on_the_structures_mesh": [["Al to 4 Al and 1 Cu; C to 1 Al", 0.0], ["Al to 3 Al", 0.03], ["Al to 2 Al", 0.04], ["Al to 3 Al; C to 1 Al", 0.05]], "structure_Å": "Al1 0.00 0.00 1.58; C2 -1.75 0.96 2.39; H3 -2.24 0.17 2.97; H4 -1.04 1.50 3.04; H5 -2.51 1.74 2.18; C6 0.62 -1.03 3.16; H7 -0.21 -1.61 3.60; H8 1.42 -1.74 2.91; H9 1.00 -0.34 3.93; Cu(s) -0.04 -0.26 -0.91; Al(s) 1.10 1.92 0.16; Al(s) 2.21 -1.15 -0.08; Al(s) -2.17 0.73 0.20; Al(s) -1.03 -2.37 0.05"}, "run_times": ["a search for a fragment's poses with the learned potential PET-MAD (97 atoms): 646 s on 16 vCPUs (AMD EPYC).", "relaxations with a learned potential, and not DFT (97 atoms): 14 s on one shared H100.", "rev-vdW-DF2 relaxation of a slab, 7 runs (88 to 97 atoms): 45 to 1,866 s each on 16 vCPUs (AMD EPYC, Intel Xeon).", "rev-vdW-DF2 single point on a slab, with a search for lower electronic states, 4 runs (88 to 97 atoms): 29 to 302 s each on 16 vCPUs (AMD EPYC).", "r²SCAN+rVV10 single point on a slab, with a search for lower electronic states, 2 runs (88 to 97 atoms): 112 to 211 s each on 16 vCPUs (AMD EPYC).", "optB88-vdW single point on a slab, with a search for lower electronic states, 2 runs (88 to 97 atoms): 32 to 63 s each on 16 vCPUs (AMD EPYC).", "RPBE single point on a slab, with a search for lower electronic states, 2 runs (88 to 97 atoms): 34 to 50 s each on 16 vCPUs (AMD EPYC).", "rev-vdW-DF2 force constants of an adsorbate by finite differences in the DFT code, 2 runs (97 atoms): 626 to 1,161 s each on 16 vCPUs (AMD EPYC)."]}